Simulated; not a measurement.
{"formula": "NaLi3NiTeO6", "space_group": "C2", "property": "magnetic ground state among collinear orders", "method": {"name": "r²SCAN+U (U = 2.4 eV on Ni)", "program": "dft", "known_error": "On oxides and halides with a U in our tests, it told rightly whether a magnet has a net moment or is an antiferromagnet in 158 of 184, missed measured ordered moments by 0.3 μB on average, and gave an order to 10 of 11 that really have none. Its competing phases and elements may have used any of our builds. Put on one zero, their energies agreed within 0.13 meV per atom in nine of ten, but about one magnetic run in fifty ended in another state."}, "notes": ["The moments are spins alone, and a site's is that within a sphere whose radius is about 0.4 of its atom's shortest bond.", "A label such as O1 counts that element's sites, in the structure's order.", "The values with spin–orbit coupling rest on a further run, with no atom moved and the spins started along c. All the others leave it out.", "In our tests on oxides of divalent Mn or Ni, the gap in r²SCAN with a U was mostly too narrow, by up to 1.8 eV."], "caution": "Some of these results are doubtful; see the notes after them.", "values": {"magnetic_order": "antiferromagnetic", "kind_of_order_is_decided_in_this_method": true, "net_moment_μB_per_formula_unit": 0.0, "site_moments_μB": {"Ni": [1.69, -1.69], "O1": [0.04, -0.04], "O2": [0.04, -0.04], "O3": [0.04, -0.04]}, "with_spin_orbit": {"sizes_of_spin_moments_μB": {"Ni": 1.69}}, "without_it_on_the_same_k_points": {"sizes_of_spin_moments_μB": {"Ni": 1.69}}, "list_of_orders": [{"order": "the ground state's order (spins opposed in none of the Ni–Ni pairs at 5.18 Å, 2/3 at 5.29 Å and all at 5.98 Å)", "energy_meV_per_magnetic_atom": -0.7}, {"order": "spins opposed in all of the Ni–Ni pairs at 5.18 Å, 2/3 at 5.29 Å and all at 5.98 Å", "energy_meV_per_magnetic_atom": -0.7}, {"order": "spins opposed in none of the Ni–Ni pairs at 5.18 Å, 2/3 at 5.29 Å and none at 5.98 Å", "energy_meV_per_magnetic_atom": -0.5}, {"order": "spins opposed in all of the Ni–Ni pairs at 5.18 Å, 2/3 at 5.29 Å and none at 5.98 Å", "energy_meV_per_magnetic_atom": -0.4}, {"order": "parallel spins", "energy_meV_per_magnetic_atom": 0}]}, "structure": {"cell": {"a": 5.292, "b": 9.154, "c": 5.177, "beta": 110.4}, "sites": [["Na", "2a", 0, 0, 0], ["Li", "2b", 0, 0.171, 0.5], ["Li", "2b", 0, 0.4958, 0.5], ["Li", "2b", 0, 0.8311, 0.5], ["Ni", "2a", 0, 0.6659, 0], ["Te", "2a", 0, 0.3325, 0], ["O", "4c", 0.2087, 0.4877, 0.2372], ["O", "4c", 0.2215, 0.3204, 0.7723], ["O", "4c", 0.2542, 0.6899, 0.764]], "relaxed_in": "r²SCAN+U (U = 2.4 eV on Ni)", "starting_structure": "a calculated one from the Open Quantum Materials Database"}, "ground_state": {"method": "r²SCAN+U", "program": "dft", "energy_above_hull_meV_per_atom": 31}, "notes_on_the_results": {"notes": ["By their coarse meshes of k-points, the list's energies can be several meV off.", "The lowest orders that were compared lie within 1 meV per magnetic atom of each other, so in this method the crystal would order only below about 10 K, if at all, unless other pairs of spins couple more strongly.", "Spins are parallel out to 5.18 Å, and opposed in 2/3 of the Ni–Ni pairs at 5.29 Å and in all at 5.98 Å. The spins form alternating (110) layers, 4.4 Å apart.", "This is the lowest state found from seven collinear starts. The list's distances and energies, per Ni, are from rougher runs with fewer k-points, on the structure relaxed from parallel spins. With the full k-points, and relaxed only where that promised a gain, this state lies 0.7 meV per Ni below parallel spins. Relaxing this order promised next to no gain, so its structure is the one to which the parallel start relaxed. The list leaves out further states, from −0.2 up."]}}